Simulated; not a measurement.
{"formula": "CrPd2Au6", "space_group": "C2/m", "property": "magnetic moments under pressure", "method": {"name": "r²SCAN, from cells of slightly less and more volume with the shape and atoms relaxed, at 0 K", "program": "dft", "known_error": "In our tests of r²SCAN on three strongly magnetic metals, the net moment's fall with pressure was within 12% of the measured one in two of them, but three times too small in YFe₂, and in 29 crystals whose d ln m/d ln V was 1 or more, another meta-GGA found no magnetic order in half, and typically differed by a factor of two in the rest."}, "notes": ["The values leave out spin–orbit coupling.", "The remaining notes are on the crystal's structure and ground state.", "r²SCAN can give a metal moments that are too large, or that the real one lacks, and can choose the wrong order."], "values": {"log_moment_slope_with_log_volume": 0.32, "hydrostatic_bulk_modulus_GPa": 154}, "structure": {"cell": {"a": 12.226, "b": 4.005, "c": 6.456, "beta": 108.51}, "sites": [["Cr", "2a", 0, 0, 0], ["Pd", "4i", 0.4456, 0, 0.6691], ["Au", "4i", 0.1082, 0, 0.6689], ["Au", "4i", 0.2204, 0, 0.3327], ["Au", "4i", 0.3391, 0, 0.9979]], "relaxed_in": "r²SCAN", "starting_structure": "a calculated one from the Alexandria database"}, "ground_state": {"method": "r²SCAN", "program": "dft", "energy_above_hull_meV_per_atom": 0, "magnetic_order": "antiferromagnetic"}, "notes_on_the_results": {"notes": ["With 2% less and more volume (steps of 0.02 in ln V), and the shape and atoms relaxed, in the same magnetic order, the pressure changes by +3.26 and −2.90 GPa, which is a bulk modulus of 154 GPa. Each 1% of volume changes a by 0.36%, b by 0.30% and c by 0.35%, and the angles too.", "The integral of the spin density's size, which is 0.49 μB per atom, changes by −0.64% when squeezed and by +0.62% when stretched, so d ln m/d ln V is 0.32."]}, "run_times": {"this_property": ["r²SCAN relaxation in a fixed cell, 9 runs (18 atoms, 336 k-points, spin-polarised): from 50 s (1 step) to 5.4 min (3 steps) on 16 vCPUs, summing to 19 min."]}}